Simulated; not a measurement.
{"formula": "Ni5SnTe2", "space_group": "I4/mmm", "property": "altermagnetism and spin splitting", "method": {"name": "r²SCAN+rVV10", "program": "dft", "known_error": "Its classing of a given order agreed with a second analysis for all 137 antiferromagnets in our tests, so it is as sure as the calculated order and structure."}, "notes": ["The values leave out spin–orbit coupling."], "caution": "The crystal's structure or ground state is in some doubt; see the notes after the results.", "structure": {"cell": {"a": 3.725, "c": 19.387}, "sites": [["Ni", "2a", 0, 0, 0], ["Ni", "8g", 0, 0.5, 0.0928], ["Sn", "2b", 0, 0, 0.5], ["Te", "4e", 0, 0, 0.1773]], "relaxed_in": "r²SCAN+rVV10", "starting_structure": "a calculated one from the Alexandria database"}, "values": {"is_altermagnet": false, "largest_spin_moment_within_a_sphere_μB": 0.19}, "ground_state": {"method": "r²SCAN+rVV10", "program": "dft", "energy_above_hull_meV_per_atom": 0, "magnetic_order": "antiferromagnetic", "kind_of_order_is_decided_in_this_method": false}, "notes_on_the_results": {"notes": ["In the calculated order, spins are parallel out to 2.63 Å, and opposed in all of the Ni2–Ni2 pairs at 3.60 Å and in none at 3.72 Å. An element's sites are numbered as they come in the structure. The real crystal's pattern can be another.", "It isn't an altermagnet, since an inversion takes one spin's atoms to the other's, which makes the two spins' bands the same at every k-point. None of the orders that were searched is one.", "The remaining notes are on the crystal's structure and ground state.", "The magnetic order is undecided, since the lowest states are too close to rank with confidence. Only some starts reach its moments, and DFT often gives such a metal moments that the real one lacks, so this one's may not be real."]}}